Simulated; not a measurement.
{"formula": "BaSnF4", "space_group": "P4/nmm", "property": "shifts of the vibrations at Γ with pressure", "method": {"name": "harmonic modes at Γ, from force constants by displacements in r²SCAN+rVV10, in cells with 2% less and more volume, with the shape and atoms relaxed", "program": "The DFT code, with our own scripts for the modes and their slopes", "known_error": "In our tests on 14 insulators without moments, half of 62 measured slopes, all under 10 cm⁻¹ per GPa, were met within 0.4, and nine in ten within 1.1."}, "notes": ["A Grüneisen parameter is −d ln ν/d ln V, and a slope is that times the frequency over the bulk modulus, both at zero pressure and 0 K.", "In our tests, two codes' Grüneisen parameters differed by up to 0.15 for lines above 170 cm⁻¹, and mostly by up to 0.4 for those from 90 to 150, and none under 90 was compared. For a line near 90 cm⁻¹ that pressure softens fast, they were −5.9 and −4.4.", "Polar modes are taken at their transverse frequencies.", "The values leave out spin–orbit coupling.", "The remaining notes are on the crystal's structure and ground state.", "The gap of a halide in r²SCAN+rVV10 is typically 25 to 35% too narrow, by our tests."], "values": {"highest_mode_slope_cm-1_per_GPa": 1.7, "highest_mode_gruneisen_parameter": 0.12, "least_gruneisen_parameter_of_modes_from_50_cm-1": 0.12, "modes": [{"frequency_cm-1": 50, "symmetry": "Eg", "allowed_in": "Raman", "gruneisen_parameter": 2.8, "slope_cm-1_per_GPa": 4.3, "kinetic_energy_and_motion": "Sn 71%, F 29%"}, {"frequency_cm-1": 59, "symmetry": "Eu", "allowed_in": "infrared", "gruneisen_parameter": 2.5, "slope_cm-1_per_GPa": 4.4, "kinetic_energy_and_motion": "Ba 47%, Sn 28%, F 24%"}, {"frequency_cm-1": 66, "symmetry": "Eg", "allowed_in": "Raman", "gruneisen_parameter": 2.2, "slope_cm-1_per_GPa": 4.5, "kinetic_energy_and_motion": "Ba 62%, F 36%"}, {"frequency_cm-1": 70, "symmetry": "A1g", "allowed_in": "Raman", "gruneisen_parameter": 2.8, "slope_cm-1_per_GPa": 6.0, "kinetic_energy_and_motion": "Sn 60%, F 24%, Ba 17%"}, {"frequency_cm-1": 92, "symmetry": "Eu", "allowed_in": "infrared", "gruneisen_parameter": 3.9, "slope_cm-1_per_GPa": 10.8, "kinetic_energy_and_motion": "F 82%, Sn 16%; stretches Sn–F"}, {"frequency_cm-1": 105, "symmetry": "A2u", "allowed_in": "infrared", "gruneisen_parameter": 0.8, "slope_cm-1_per_GPa": 2.7, "kinetic_energy_and_motion": "Ba 50%, Sn 32%, F 18%"}, {"frequency_cm-1": 106, "symmetry": "Eg", "allowed_in": "Raman", "gruneisen_parameter": 2.6, "slope_cm-1_per_GPa": 8.2, "kinetic_energy_and_motion": "F 58%, Ba 35%"}, {"frequency_cm-1": 145, "symmetry": "Eu", "allowed_in": "infrared", "gruneisen_parameter": 1.2, "slope_cm-1_per_GPa": 5.2, "kinetic_energy_and_motion": "F 79%, Sn 20%"}, {"frequency_cm-1": 147, "symmetry": "Eg", "allowed_in": "Raman", "gruneisen_parameter": 1.3, "slope_cm-1_per_GPa": 5.7, "kinetic_energy_and_motion": "F 79%, Sn 20%"}, {"frequency_cm-1": 154, "symmetry": "A1g", "allowed_in": "Raman", "gruneisen_parameter": 0.6, "slope_cm-1_per_GPa": 3.0, "kinetic_energy_and_motion": "Ba 82%, Sn 17%"}, {"frequency_cm-1": 220, "symmetry": "B1g", "allowed_in": "Raman", "gruneisen_parameter": 1.01, "slope_cm-1_per_GPa": 6.7, "kinetic_energy_and_motion": "F 100%"}, {"frequency_cm-1": 224, "symmetry": "B2u", "allowed_in": "neither Raman nor infrared", "gruneisen_parameter": 0.88, "slope_cm-1_per_GPa": 5.9, "kinetic_energy_and_motion": "F 100%"}, {"frequency_cm-1": 224, "symmetry": "Eu", "allowed_in": "infrared", "gruneisen_parameter": 1.03, "slope_cm-1_per_GPa": 7.0, "kinetic_energy_and_motion": "F 91%"}, {"frequency_cm-1": 239, "symmetry": "B1g", "allowed_in": "Raman", "gruneisen_parameter": 0.91, "slope_cm-1_per_GPa": 6.6, "kinetic_energy_and_motion": "F 100%"}, {"frequency_cm-1": 246, "symmetry": "A2u", "allowed_in": "infrared", "gruneisen_parameter": 0.3, "slope_cm-1_per_GPa": 2.2, "kinetic_energy_and_motion": "F 78%, Sn 19%"}, {"frequency_cm-1": 269, "symmetry": "Eg", "allowed_in": "Raman", "gruneisen_parameter": 0.74, "slope_cm-1_per_GPa": 6.0, "kinetic_energy_and_motion": "F 98%"}, {"frequency_cm-1": 304, "symmetry": "A1g", "allowed_in": "Raman", "gruneisen_parameter": 0.59, "slope_cm-1_per_GPa": 5.4, "kinetic_energy_and_motion": "F 91%"}, {"frequency_cm-1": 320, "symmetry": "Eu", "allowed_in": "infrared", "gruneisen_parameter": 0.71, "slope_cm-1_per_GPa": 6.8, "kinetic_energy_and_motion": "F 100%; stretches Sn–F"}, {"frequency_cm-1": 322, "symmetry": "A2u", "allowed_in": "infrared", "gruneisen_parameter": 0.58, "slope_cm-1_per_GPa": 5.7, "kinetic_energy_and_motion": "F 93%"}, {"frequency_cm-1": 325, "symmetry": "Eg", "allowed_in": "Raman", "gruneisen_parameter": 0.79, "slope_cm-1_per_GPa": 7.7, "kinetic_energy_and_motion": "F 100%; stretches Sn–F"}, {"frequency_cm-1": 420, "symmetry": "A2u", "allowed_in": "infrared", "gruneisen_parameter": 0.21, "slope_cm-1_per_GPa": 2.6, "kinetic_energy_and_motion": "F 88%; stretches Sn–F"}, {"frequency_cm-1": 457, "symmetry": "A1g", "allowed_in": "Raman", "gruneisen_parameter": 0.12, "slope_cm-1_per_GPa": 1.7, "kinetic_energy_and_motion": "F 84%; stretches Sn–F"}], "bulk_modulus_GPa": 33, "percent_change_of_axes_for_1_percent_of_volume": {"a": 0.13, "c": 0.74}}, "structure": {"origin_choice": 2, "cell": {"a": 4.307, "c": 10.822}, "sites": [["Ba", "2c", 0.25, 0.25, 0.1367], ["Sn", "2c", 0.25, 0.25, 0.6199], ["F", "2a", 0.75, 0.25, 0], ["F", "2c", 0.25, 0.25, 0.8116], ["F", "4f", 0.75, 0.25, 0.3186]], "relaxed_in": "r²SCAN+rVV10", "starting_structure": "a calculated one from the Materials Project"}, "ground_state": {"method": "r²SCAN+rVV10", "program": "dft", "energy_above_hull_meV_per_atom": 0, "magnetic_order": "none"}, "notes_on_the_results": {"notes": ["A separate calculation of its harmonic spectrum, by frozen waves, found no imaginary mode at its own wavevectors."]}, "run_times": {"this_property": ["r²SCAN+rVV10 relaxation in a fixed cell, 5 runs (12 atoms, 196 k-points): from 5 s (1 step) to 12 s (5 steps) on 16 vCPUs (AMD EPYC), summing to 41 s.", "r²SCAN+rVV10 finite-difference Γ-point phonons with their ground state, 3 runs (12 atoms, 64 k-points): 25 to 33 s each on 16 vCPUs (AMD EPYC), summing to 87 s.", "Together these used 34 vCPU-minutes."]}}